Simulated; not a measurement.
{"formula": "NaSrMnBr5", "space_group": "C2/c", "property": "refractive index and optical absorption", "method": {"name": "r²SCAN+U+rVV10 by independent particles, moved to HSE06's gap, without excitons, local fields, phonons or spin–orbit coupling", "program": "dft", "known_error": "We have no test on magnets, and in our tests on 54 other crystals with direct gaps over 1.2 eV, it missed the refractive index measured below the gap by 3% on average."}, "notes": ["In a magnet one shift for all transitions is crude, and those within an ion's own shell, which colour many such crystals, are missing.", "The onsets share the error of HSE06's gap. We have no test on such salts of divalent manganese, and in our tests on ten ionic halides without moments, to which it gave 4 to 6 eV, HSE06 was 1.1 to 2.6 eV narrower than the measured band gap.", "The remaining notes are on the crystal's structure and ground state.", "In our tests on five chlorides and bromides, the gap in r²SCAN with a U was up to 1.5 eV too narrow.", "r²SCAN+U+rVV10 can choose the wrong magnetic order, or give one to a crystal that really has none."], "caution": "The crystal's structure or ground state is in some doubt; see the notes after the results.", "structure": {"cell": {"a": 9.459, "b": 12.219, "c": 10.404, "beta": 113.92}, "sites": [["Na", "4e", 0, 0.3547, 0.25], ["Sr", "4a", 0, 0, 0], ["Mn", "4e", 0, 0.6767, 0.25], ["Br", "4e", 0, 0.1169, 0.25], ["Br", "8f", 0.1559, 0.2037, 0.6609], ["Br", "8f", 0.1607, 0.4512, 0.9443]], "relaxed_in": "r²SCAN+U+rVV10 (U = 1.7 eV on Mn)", "starting_structure": "a calculated one from the Alexandria database"}, "values": {"refractive_index_at_long_wavelengths": 1.71, "electronic_permittivity": 2.93, "refractive_index_at_589_nm": 1.74, "refractive_index_at_589_nm_by_polarisation": {"at 38° from c": 1.74, "at 14° from a": 1.74, "along b": 1.75}, "birefringence_at_long_wavelengths": 0.014, "birefringence_at_589_nm": 0.016, "abbe_number": 32, "onset_of_direct_absorption_at_1_per_μm_eV": 5.05, "onset_above_band_gap_eV": 0.14, "onset_of_direct_absorption_at_10_per_μm_eV": 5.59, "direct_absorption_at_589_nm_per_μm": 0, "efficiency_of_an_ideal_solar_cell_0.5_μm_thick_by_direct_absorption_percent": 0.0}, "ground_state": {"method": "r²SCAN+U+rVV10", "program": "dft", "energy_above_hull_meV_per_atom": 101, "magnetic_order": "antiferromagnetic", "kind_of_order_is_decided_in_this_method": false}, "notes_on_the_results": {"notes": ["Every transition is moved up by 0.66 eV, which makes the least direct gap 4.91 eV, as in HSE06. That is also its band gap.", "The transition across r²SCAN+U+rVV10's least direct gap is allowed: its Kane energy 2|p|²/m is 1.27 eV, as a mean over polarisations. Another strong transition lies only 0.14 eV higher, and isn't counted.", "Some polarisation reaches 1 per μm at 4.94 eV, and at 5.20 eV all of them do, a spread of 0.26 eV. The first polarisation lies nearly perpendicular to the bc plane and the last along b, 90° apart.", "Up to 12 eV, the mean ε₂, smoothed by 0.1 eV, has a peak of 4.7 at 8.3 eV.", "The remaining notes are on the crystal's structure and ground state.", "The magnetic order is undecided, since the lowest states are too close to rank with confidence.", "The gap depends on the order: in r²SCAN+U+rVV10 and on the same k-points, another state, with a net moment of 5.0 μB per formula unit, has a gap that is 0.18 eV narrower."]}, "run_times": {"this_property": ["HSE06 single point with band energies (32 atoms, 6 k-points, bands at 6 k-points, spin-polarised): 95 s on 32 vCPUs (AMD EPYC).", "r²SCAN+U+rVV10 single point with independent-particle optics (32 atoms, 48 k-points, 24-point k-mesh for the optics, 365 bands, k·p interpolation between the k-points, spin-polarised): 8.8 min on 16 vCPUs (Intel Xeon).", "r²SCAN+U+rVV10 single point with independent-particle optics (32 atoms, 48 k-points, 1 k-point for the optics, 127 empty bands, spin-polarised): 3.6 min on 16 vCPUs (Intel Xeon).", "Together these used 4.1 vCPU-hours."]}}